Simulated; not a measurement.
{"formula": "Co3Ni7", "space_group": "C2/m", "property": "magnetocrystalline anisotropy and orbital moments", "method": {"name": "r²SCAN with spin–orbit coupling, in the projected form, by second variation, summed by tetrahedra, without the spins' canting", "program": "dft", "known_error": "On 20 ferromagnetic metals in our tests, given their measured structures and orders, it had the measured easy direction for 16 and the anisotropy constant within a factor of two for 10, but another order can reverse its sign. r²SCAN has no unique form for spins that can tilt. On 60 random magnets with small cells, in the DFT code but with smearing, older PAW data and coarser k-meshes, the spin–orbit part in its multicollinear form, which we trust less, differed from the projected form's by a median of 21%, and had the other sign for 6."}, "notes": ["The anisotropy field is 2K/M, the magnetic hardness is √(K/μ₀M²), and the bound on the energy product is for a coercivity as large as that field.", "The anisotropy is for 0 K, and includes the dipolar energy. We haven't tested the orbital moments against measurements.", "An element's sites are numbered as they come in the structure.", "The remaining notes are on the crystal's structure and ground state.", "r²SCAN puts the magnetic metals Cr, Fe and Co too low in energy beside many of their compounds, so one that has been made can seem unstable, most of all where that element is among its competing phases.", "r²SCAN can give a metal moments that are too large, or that the real one lacks, and can choose the wrong order."], "structure": {"cell": {"a": 12.503, "b": 3.484, "c": 4.932, "beta": 99.43}, "sites": [["Co", "2a", 0, 0, 0], ["Co", "4i", 0.2034, 0, 0.5995], ["Ni", "2c", 0, 0, 0.5], ["Ni", "4i", 0.1989, 0, 0.0984], ["Ni", "4i", 0.4002, 0, 0.7001], ["Ni", "4i", 0.401, 0, 0.2025]], "relaxed_in": "r²SCAN", "starting_structure": "a calculated one from the Alexandria database"}, "values": {"anisotropy_constant_MJ_per_m3": 0.6, "anisotropy_energy_meV_per_magnetic_atom": 0.04, "easy_axis": "[0.43 0 1]", "hard_axis": "[−0.35 0 1]", "direction_is_clear_of_the_k_point_error": true, "anisotropy_field_T": 1.3, "magnetic_hardness_parameter": 0.73, "bound_on_the_energy_product_kJ_per_m3": 278, "spin_magnetisation_T": 1.18, "orbital_moments_μB": {"spins along [0.43 0 1]": {"Co1": 0.089, "Co2": 0.085, "Ni1": 0.05, "Ni2": 0.049, "Ni3": 0.049, "Ni4": 0.052}, "spins along b": {"Co1": 0.087, "Co2": 0.077, "Ni1": 0.048, "Ni2": 0.045, "Ni3": 0.046, "Ni4": 0.051}}}, "ground_state": {"method": "r²SCAN", "program": "dft", "energy_above_hull_meV_per_atom": 18, "magnetic_order": "ferromagnetic"}, "notes_on_the_results": {"notes": ["Spin–orbit coupling is added to the collinear state by second variation. In r²SCAN the spin moments within atomic spheres are Co1 2.04, Co2 2.00, Ni1 0.83, Ni2 0.78, Ni3 0.78, Ni4 0.82 μB. The magnetic atoms are taken to be those of Co1, Co2, Ni1, Ni2, Ni3 and Ni4.", "The easiest direction is [0.43 0 1]. Spins along b cost 0.0397 meV per magnetic atom more, and along [−0.35 0 1], the hardest, 0.0710. The barrier between the first two is K = 0.60 MJ/m³, to within about 0.05 from the k-points and how they are summed.", "In meV per magnetic atom, the energy along b less that along [0.43 0 1] is made of +0.042 from spin–orbit coupling in second variation with smearing, +0.000 from removing the smearing and −0.002 from the dipolar fields between the atoms (without a sample's shape). Half the change in each element's spin–orbit energy is Co +0.027, Ni +0.014. That splits what two elements cause together equally between them, and would add up to the first part if second order were exact.", "Orbital moments are means over a site's atoms, projected on orthogonalised (Löwdin) atomic orbitals, in second variation, and positive where parallel to the atom's spin.", "The dipolar part is summed over the spin density of the run without spin–orbit coupling. It leaves out each atom's field on itself, taking an atom to be all the points that lie nearest to it.", "In its projected form, r²SCAN sees the spin density only along the direction that is being tested, so a tilt of the spins away from that direction has no exchange field. Symmetry lets the spins cant when they lie along some of these directions. The projected form leaves out the energy of that canting, which can exceed the whole anisotropy, and reverse its sign.", "The finest k-mesh has 3,240 points. The directions' energies are summed on it by tetrahedra, which have no smearing but converge more slowly with the k-mesh. The density, the spin and orbital moments and the elements' shares have a Gaussian smearing of 0.1 eV. The PAW data and the cutoff, of 561 eV, are the defaults of the DFT code."]}, "run_times": {"this_property": ["r²SCAN single point (10 atoms, 405 k-points, spin-polarised): 55 s on 8 vCPUs (Intel Xeon).", "NumPy and SciPy, dipolar sum over the spin density: 4 s on 8 vCPUs (Intel Xeon).", "r²SCAN single point with force-theorem magnetic anisotropy, continued from the converged state (10 atoms, 405 k-points, 3,240-point k-mesh for the non-self-consistent bands, spin-polarised): 7.3 min on 8 vCPUs (Intel Xeon).", "Together these used 66 vCPU-minutes."]}}